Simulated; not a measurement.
{"formula": "Ag3Mn4ZrO12", "space_group": "Im-3", "property": "plasma frequency and Fermi velocity", "method": {"name": "r²SCAN+U (U = 1.7 eV on Mn)", "program": "The DFT code and BoltzTraP2 26.3.1", "known_error": "In our tests on 28 metals, its plasma frequencies missed the measured ones by 13% in the median and were mostly too high, most of all in the magnets Fe and FeSn, at 1.7 and 2.6 times the measured."}, "notes": ["BoltzTraP2 interpolated the bands from 61 irreducible k-points. The sums over the Fermi surface are at 300 K, without spin–orbit coupling. The plasma frequency is Drude's, unscreened. All electrons are taken to have one mean free path λ, which isn't calculated. Correlations that make electrons heavier are left out.", "These figures depend on the U, and this method can leave a real Mott insulator metallic.", "These are the figures of the magnetic order that is given, and can change much with that order.", "The remaining notes are on the crystal's structure and ground state.", "r²SCAN+U can choose the wrong magnetic order, or give one to a crystal that really has none."], "caution": "The crystal's structure or ground state is in some doubt; see the notes after the results.", "structure": {"cell": {"a": 7.444}, "sites": [["Ag", "6b", 0, 0.5, 0.5], ["Mn", "8c", 0.25, 0.25, 0.25], ["Zr", "2a", 0, 0, 0], ["O", "24g", 0, 0.1823, 0.2751]], "relaxed_in": "r²SCAN+U (U = 1.7 eV on Mn)", "starting_structure": "a calculated one from the Open Quantum Materials Database"}, "values": {"plasma_frequency_eV": 2.51, "rms_fermi_velocity_1e5_m_per_s": 3.63, "resistivity_times_mean_free_path_1e-16_ohm_m2": 29.8, "spin_polarisation_of_current_percent": 100}, "ground_state": {"method": "r²SCAN+U", "program": "dft", "energy_above_hull_meV_per_atom": 118, "magnetic_order": "ferrimagnetic"}, "notes_on_the_results": {"notes": ["The mean plasma frequency is 2.51 eV for the majority spin and 0.00 eV for the minority spin, which add in squares. In these sums the two spins have 0.19 and 0.00 states per eV and atom. With one relaxation time, the current's spin polarisation is 100%, in favour of the majority spin.", "The remaining notes are on the crystal's structure and ground state.", "The crystal comes out as a metal with its U, which suits insulators: a U favours moments, and an order of charges or orbitals that would open a gap can be missed."]}, "run_times": {"this_property": ["r²SCAN+U single point with band energies, 3 runs (20 atoms, 8×8×8 k-mesh, spin-polarised): from 8 s (bands at 24 k-points) to 94 s (bands at 320 k-points) on 16 vCPUs, summing to 2.1 min.", "BoltzTraP2, band interpolation and Boltzmann transport, 2 runs (20 atoms, 8 bands): 4 s (24 irreducible k-points) and 5 s (61 irreducible k-points) on 4 vCPUs (AMD EPYC).", "Together these used 34 vCPU-minutes."]}}